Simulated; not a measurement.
{"formula": "MgTeO3", "space_group": "Pnma", "property": "effective masses", "method": {"name": "r²SCAN without spin–orbit coupling or phonons, as the bare bands' conductivity masses, averaged over each edge's carriers at 300 K", "program": "The DFT code and BoltzTraP2 26.3.1", "known_error": "We have no test on bands as narrow as its holes', whose masses depend strongly on the functional, and whose real carriers often hop as small polarons, while in our tests the electrons' masses of 12 semiconductors were 8% off HSE06's."}, "notes": ["A carrier's mass is the harmonic mean over directions.", "The distance to the next band is the least at one k-point, among the states within 0.1 eV of the edge.", "Spin–orbit coupling on its heavy atoms can change the masses markedly.", "Coordinates of k are in the reciprocal axes of the conventional cell.", "The remaining notes are on the crystal's structure and ground state.", "The gap in r²SCAN is typically 20 to 30% too narrow, by our tests."], "values": {"electron_mass_mₑ": 0.93, "electron_masses_by_direction_mₑ": {"along c": 0.85, "along b": 0.96, "along a": 0.98}, "electron_density_of_states_mass_mₑ": 1.9, "effective_density_of_conduction_states_at_300_K_per_cm3": 6.8e+19, "conduction_bottom_at": "zone-boundary point k = (0, 0.5, 0.5)", "distance_to_the_next_conduction_band_eV": 0.0, "hole_mass_mₑ": 3.1, "hole_masses_by_direction_mₑ": {"along c": 1.8, "along a": 3.8, "along b": 7.6}, "hole_density_of_states_mass_mₑ": 7.9, "effective_density_of_valence_states_at_300_K_per_cm3": 5.6e+20, "valence_top_at": "near k = (0, 0, 0.4)", "distance_to_the_next_valence_band_eV": 0.0}, "structure": {"cell": {"a": 5.892, "b": 7.998, "c": 5.805}, "sites": [["Mg", "4a", 0, 0, 0], ["Te", "4c", 0.1266, 0.25, 0.4505], ["O", "4c", 0.4234, 0.25, 0.5778], ["O", "8d", 0.2165, 0.0653, 0.2685]], "relaxed_in": "r²SCAN", "starting_structure": "a calculated one from the Alexandria database"}, "ground_state": {"method": "r²SCAN", "program": "dft", "energy_above_hull_meV_per_atom": 64, "magnetic_order": "none"}, "notes_on_the_results": {"notes": ["Two bands meet at the conduction bottom, to within 5 meV."]}, "run_times": {"this_property": ["r²SCAN single point with band energies, 6 runs (20 atoms, 36 k-points): from 9 s (bands at 45 k-points) to 20 s (bands at 320 k-points) on 16 vCPUs (AMD EPYC), summing to 83 s.", "r²SCAN single point with band energies (20 atoms, 36 k-points, bands at 2 k-points): 8 s on 4 vCPUs (AMD EPYC).", "BoltzTraP2, band interpolation and Boltzmann transport (20 atoms, 6 bands, 742 irreducible k-points): 22 s on 4 vCPUs (AMD EPYC).", "Together these used 24 vCPU-minutes."]}}